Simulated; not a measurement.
{"formula": "TaFeIrPt", "space_group": "Pmmm", "property": "magnetic ground state among collinear orders", "method": {"name": "r²SCAN", "program": "dft", "known_error": "On metals of V to Ni other than oxides and halides in our tests, it told rightly whether a magnet has a net moment or is an antiferromagnet in 82 of 96, made strong magnets' net moments 14% too large on average, and gave moments to 13 of 22 that have no magnetic order. Its competing phases and elements may have used any of our builds. Put on one zero, their energies agreed within 0.13 meV per atom in nine of ten, but about one magnetic run in fifty ended in another state."}, "notes": ["The moments are spins alone, and a site's is that within a sphere whose radius is about 0.4 of its atom's shortest bond.", "The values with spin–orbit coupling rest on a further run, with no atom moved and the spins started along c. All the others leave it out.", "Moments that are too large can reverse the polarisation's sign, as they do in iron.", "r²SCAN puts the magnetic metals Cr, Fe and Co too low in energy beside many of their compounds, so one that has been made can seem unstable, most of all where that element is among its competing phases.", "In our tests r²SCAN made most magnetic metals' net moments too large, a few by over half. A weak moment can be several times too large, and even a large one may not be real."], "caution": "Some of these results are doubtful; see the notes after them.", "structure": {"cell": {"a": 3.847, "b": 3.838, "c": 3.945}, "sites": [["Ta", "1a", 0, 0, 0], ["Fe", "1d", 0.5, 0, 0.5], ["Ir", "1f", 0.5, 0.5, 0], ["Pt", "1g", 0, 0.5, 0.5]], "relaxed_in": "r²SCAN", "starting_structure": "a calculated one from the Alexandria database"}, "values": {"magnetic_order": "ferromagnetic", "kind_of_order_is_decided_in_this_method": true, "net_moment_μB_per_formula_unit": 1.96, "magnetisation_T": 0.39, "site_moments_μB": {"Ta": -0.41, "Fe": 2.61, "Ir": 0.08, "Pt": 0.03}, "spin_polarisation_at_fermi_level_percent": -48, "with_spin_orbit": {"sizes_of_spin_moments_μB": {"Ta": 0.39, "Fe": 2.61}, "net_spin_moment_μB_per_formula_unit": 1.99}, "without_it_on_the_same_k_points": {"sizes_of_spin_moments_μB": {"Ta": 0.4, "Fe": 2.61}, "net_spin_moment_μB_per_formula_unit": 1.97}, "list_of_orders": [{"order": "parallel spins", "energy_meV_per_magnetic_atom": 0}, {"order": "spins opposed in half of the Fe–Fe pairs at 3.84 Å and none at 3.95 Å", "energy_meV_per_magnetic_atom": 16.6}, {"order": "spins opposed in 1/4 of the Fe–Fe pairs at 3.84 Å and none at 3.95 Å", "energy_meV_per_magnetic_atom": 21}, {"order": "spins opposed in half of the Fe–Fe pairs at 3.84 Å and all at 3.95 Å", "energy_meV_per_magnetic_atom": 113}, {"order": "spins opposed in all of the Fe–Fe pairs at 3.84 Å and none at 3.95 Å", "energy_meV_per_magnetic_atom": 157}]}, "ground_state": {"method": "r²SCAN", "program": "dft", "energy_above_hull_meV_per_atom": 42}, "notes_on_the_results": {"notes": ["By their coarse meshes of k-points, the list's energies can be several meV off.", "The polarisation is averaged over about 0.1 eV, and is negative since it favours the minority spin.", "The opposed moments on Ta are too small to count in the order's name, and over 0.5 μB they would make it ferrimagnetic.", "This is the lowest state found from 11 collinear starts. The list's distances and energies, per Fe, are from rougher runs with fewer k-points, on the structure relaxed from parallel spins. With the two compared states relaxed and with the full k-points, the best other state lies 12.9 meV per Fe higher. The list leaves out further states, from +138 up."]}}